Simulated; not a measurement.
{"formula": "(NH4)2TiF5", "space_group": "Pnma", "property": "effective masses", "method": {"name": "r²SCAN+U+rVV10 without spin–orbit coupling or phonons, as the bare bands' conductivity masses, averaged over each edge's carriers at 300 K", "program": "The DFT code and BoltzTraP2 26.3.1"}, "notes": ["A carrier's mass is the harmonic mean over directions.", "The distance to the next band is the least at one k-point, among the states within 0.1 eV of the edge.", "A density-of-states mass is that of one band with both spins which would hold as many carriers.", "The moments are held in their order, which a real crystal may have lost at 300 K. Another order, even of nearly the same energy, can halve or double a heavy mass.", "Values are capped at 50 mₑ. A heavier mass is only rough, and the interpolation's noise can make it far too light.", "These masses can depend strongly on the U, and with the same U two codes differed by a quarter in one of our tests. Real carriers in such a crystal may hop as small polarons, which are left out.", "The remaining notes are on the crystal's structure and ground state.", "r²SCAN+U+rVV10 can choose the wrong magnetic order, or give one to a crystal that really has none.", "A U can give moments to a compound with one d electron that really has none, as it does the metal SrVO₃, and VO₂, whose ions really pair."], "caution": "Some of these results are doubtful; see the notes after them.", "structure": {"cell": {"a": 6.081, "b": 7.645, "c": 11.296}, "sites": [["N", "4c", 0.0147, 0.25, 0.3585], ["N", "4c", 0.4498, 0.25, 0.796], ["H", "4c", 0.073, 0.25, 0.6415], ["H", "4c", 0.304, 0.25, 0.841], ["H", "4c", 0.3868, 0.25, 0.0829], ["H", "4c", 0.4552, 0.25, 0.2263], ["H", "8d", 0.0335, 0.6385, 0.2454], ["H", "8d", 0.1117, 0.1419, 0.3708], ["Ti", "4a", 0, 0, 0], ["F", "4c", 0.1204, 0.25, 0.9836], ["F", "8d", 0.1129, 0.5338, 0.8346], ["F", "8d", 0.2223, 0.0637, 0.5612]], "relaxed_in": "r²SCAN+U+rVV10 (U = 1.4 eV on Ti)", "starting_structure": "a measured one from the Crystallography Open Database"}, "values": {"electron_mass_mₑ": 25, "electron_masses_by_direction_mₑ": {"along b": 8.5, "along a": "over 50", "along c": "over 50"}, "electron_density_of_states_mass_mₑ": 15, "effective_density_of_conduction_states_at_300_K_per_cm3": 1.5e+21, "conduction_bottom_at": "Γ", "distance_to_the_next_conduction_band_of_its_spin_eV": 0.0, "distance_to_the_conduction_bottom_of_the_other_spin_eV": 0.65, "hole_mass_mₑ": 13, "hole_masses_by_direction_mₑ": {"along b": 4.5, "along c": "over 50", "along a": "over 50"}, "hole_density_of_states_mass_mₑ": 11, "effective_density_of_valence_states_at_300_K_per_cm3": 9.1e+20, "valence_top_at": "Γ", "distance_to_the_next_valence_band_of_its_spin_eV": 0.0, "distance_to_the_valence_top_of_the_other_spin_eV": "over 3"}, "ground_state": {"method": "r²SCAN+U+rVV10", "program": "dft", "energy_above_hull_meV_per_atom": 0, "magnetic_order": "ferromagnetic", "kind_of_order_is_decided_in_this_method": false}, "notes_on_the_results": {"notes": ["Electrons, whose edge lies at Γ: 8.51 mₑ along b, 320 along a and over 3200 along c, with a harmonic mean of 24.8. Their density-of-states mass, that of one band with both spins which would hold as many carriers as all their valleys do, is 15.3 mₑ. Two bands of one spin meet at the edge. The other spin's edge lies about 0.65 eV higher.", "Holes, whose edge lies at Γ: 4.46 mₑ along b, 210 along c and 540 along a, with a harmonic mean of 13.0. Their density-of-states mass, that of one band with both spins which would hold as many carriers as all their valleys do, is 11.0 mₑ. At the edge's own wavevector, the next band of its spin lies 0.02 eV lower. Among the states within 0.1 eV of the edge, that vertical distance falls to zero. The other spin's edge lies about 4.52 eV lower.", "The remaining notes are on the crystal's structure and ground state.", "The magnetic order is undecided, since the lowest states are too close to rank with confidence."], "on_the_method": {"known_error": "We have no test on magnets or on bands as narrow as its electrons' and holes', whose masses depend strongly on the functional and the U, and whose real carriers often hop as small polarons."}}, "run_times": {"this_property": ["r²SCAN+U+rVV10 single point with band energies, 5 runs (64 atoms, 72 k-points, spin-polarised): from 42 s (bands at 28 k-points) to 3.6 min (bands at 320 k-points) on 16 vCPUs (AMD EPYC), summing to 9.6 min.", "BoltzTraP2, band interpolation and Boltzmann transport (64 atoms, 12 bands, 159 irreducible k-points): 6 s on 4 vCPUs (AMD EPYC).", "Together these used 2.6 vCPU-hours."]}}